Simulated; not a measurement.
{"formula": "Pd2Pt3Sn2", "space_group": "C2/m", "property": "optical response and colour of a metal", "method": {"name": "r²SCAN", "program": "dft", "known_error": "In our tests on 21 metals, its reflectance near 633 nm missed the measured one by 4 percentage points in the median, but by 19 to 28 in copper, TiN and AuAl₂, and in an earlier test by 38 in VN."}, "notes": ["The spectrum is that of independent particles, without local fields or spin–orbit coupling. The free electrons' damping isn't calculated, but taken as 0.1 eV. The transitions between bands are smeared by 0.1 eV, and their lifetimes, which would smooth peaks and dips, are left out.", "A reflectance is a flat surface's at normal incidence, and the colour is that of its mirror reflection in daylight. They and ε are means over polarisations. The film is free-standing and has that mean ε, and the sunlight is AM1.5G. The sphere is far smaller than the wavelength, and a value for a range is a mean over photon energy.", "The lowest plasmon is taken as the first energy at which ε₁ rises through zero with an ε₂ under 2, or under 5 if that zero is sharp."], "values": {"unscreened_plasma_energy_of_free_electrons_eV": 5.48, "least_unscreened_plasma_energy_over_polarisations_eV": 4.66, "polarisation_of_plasmon_and_onset": "in the direction in which the crystal conducts best", "lowest_plasmon_eV": null, "interband_onset_eV": null, "reflectance_percent": {"450 nm": 54, "550 nm": 58, "633 nm": 59, "650 nm": 59}, "permittivity_at_633_nm": {"ε1": -4.8, "ε2": 19}, "interband_ε2": {"0.5 eV": 52, "0.75 eV": 33, "1 eV": 27, "1.25 eV": 24, "1.5 eV": 22, "2 eV": 19, "3 eV": 11, "5 eV": 6.7}, "plasmonic_quality_−ε1/ε2_at_633_nm": 0.25, "colour_CIELAB": {"L*": 81, "a*": -1, "b*": 4, "C*": 4}, "sunlight_absorbed_by_an_opaque_piece_percent": 37, "daylight_through_a_10_nm_film_percent": 25, "width_of_hyperbolic_range_eV": 0.0, "absorption_of_a_small_sphere_in_water_um2_per_um3": {"400 to 700 nm": 19, "700 to 1350 nm": 5.3}, "mean_interband_ε2_from_800_to_2500_nm": 30}, "structure": {"cell": {"a": 8.693, "b": 3.992, "c": 7.993, "beta": 117.49}, "sites": [["Pd", "4i", 0.2433, 0, 0.8663], ["Pt", "2a", 0, 0, 0], ["Pt", "4i", 0.2529, 0, 0.3788], ["Sn", "4i", 0.5013, 0, 0.2613]], "relaxed_in": "r²SCAN", "starting_structure": "a calculated one from the Alexandria database"}, "ground_state": {"method": "r²SCAN", "program": "dft", "energy_above_hull_meV_per_atom": 71, "magnetic_order": "none"}, "notes_on_the_results": {"notes": ["The free electrons' plasma energy is 5.48 eV (6.3 nearly perpendicular to the bc plane, 5.4 along b and 4.7 at 9° from c). The plasmon is given for light polarised in the direction in which the crystal conducts best. That polarisation's ε₁ first rises through zero at 4.79 eV, but with an ε₂ of 6.9 that is too damped to count as a plasmon. That polarisation has no plasmon up to 24 eV.", "For light polarised in the direction in which the crystal conducts best, the ε₂ of the transitions between bands is already over 1 at 0.3 eV, the lowest energy that is looked at, so no onset is given.", "At 633 nm, depending on the polarisation, the reflectance runs from 57 to 62%, a contrast of 6 points by the unrounded values.", "The absorption of a small sphere of it in water has no strong, clear peak between 0.5 and 5 eV, but rises to 59 μm² per μm³ by 5 eV. The sphere's plasmon needs ε₁ near −3.5 and a small ε₂.", "From 3.86 eV to 5.26 eV, ε₁ is negative for one polarisation and positive for another, and that is the widest of several such stretches. But to count as hyperbolic it has to be larger in size than ε₂ in both, and no such range is 0.05 eV wide. Within that stretch it comes nearest at 4.40 eV, where ε is −0.75 + 7.1i at 58° from a and 0.70 + 7.2i at 31° from c."]}, "run_times": {"this_property": ["r²SCAN single point with independent-particle optics (7 atoms, 480 k-points, 240-point k-mesh for the optics, 123 bands, k·p interpolation between the k-points): 2.4 min on 4 vCPUs (AMD EPYC)."]}}